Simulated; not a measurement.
{"formula": "LiMn(HPO4)2", "space_group": "P2_12_12", "property": "Bader charges", "method": {"name": "r²SCAN+U (U = 1.7 eV on Mn), with Bader's analysis of the density", "program": "our DFT code", "known_error": "In our tests on over 100 crystals, our DFT code's and VASP's mean charges of an element differed by 0.01 e in the median, and by about 0.3 e at most, in perchlorates, where our DFT code's match a calculation with all the electrons."}, "notes": ["Sites are numbered by element in the order of the structure's list, and are given only where an element's atoms differ by 0.05 e or more.", "A Bader charge is not an oxidation state: in a salt it's usually smaller, and in an alloy it also counts how the atoms share the space.", "Our own script averages the atoms' charges, and gives any maximum of the density on a bond between two like atoms of a non-metal or metalloid to those atoms.", "The remaining notes are on the crystal's structure and ground state.", "In our tests on oxides, the gap in r²SCAN with a U missed measured ones by 0.5 eV on average, and was about as often too wide as too narrow.", "r²SCAN+U can choose the wrong magnetic order, or give one to a crystal that really has none."], "structure": {"cell": {"a": 6.891, "b": 7.784, "c": 5.245}, "sites": [["Li", "2a", 0, 0, 0.0654], ["Mn", "2b", 0, 0.5, 0.7651], ["H", "4c", 0.0005, 0.2028, 0.4474], ["P", "4c", 0.2175, 0.6444, 0.2674], ["O", "4c", 0.0544, 0.7867, 0.2691], ["O", "4c", 0.0784, 0.2202, 0.7307], ["O", "4c", 0.1921, 0.5359, 0.5073], ["O", "4c", 0.1986, 0.5404, 0.0198]], "relaxed_in": "r²SCAN+U (U = 1.7 eV on Mn)", "starting_structure": "a calculated one from the Materials Project"}, "values": {"mean_charges_e": {"Li": 0.92, "Mn": 1.97, "H": 0.66, "P": 3.88, "O": -1.5}, "charges_of_unlike_sites_e": {"O1": -1.49, "O2": -1.53, "O3": -1.47, "O4": -1.5}, "mean_basin_volumes_Å3": {"Li": 3.3, "Mn": 8.0, "H": 1.2, "P": 2.8, "O": 15.1}}, "ground_state": {"method": "r²SCAN+U", "program": "our DFT code", "energy_above_hull_meV_per_atom": 9, "magnetic_order": "ferromagnetic"}, "notes_on_the_results": {"notes": ["The remaining notes are on the crystal's structure and ground state.", "The gap depends on the magnetic order: on the k-points of the final runs in r²SCAN+U, an order with opposed spins at +6.9 meV per Mn has a gap about 0.5 eV wider than the given order's."]}, "run_times": {"this_property": ["Our DFT code, r²SCAN+U single point with Bader charges (28 atoms, 192 k-points, spin-polarised): 78 s on 16 vCPUs (Intel Xeon)."]}}